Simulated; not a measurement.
{"formula": "Tl2PuGeSe4", "space_group": "P2/m", "property": "effective masses", "method": {"name": "r²SCAN+rVV10 without spin–orbit coupling or phonons, as the bare bands' conductivity masses, averaged over each edge's carriers at 300 K", "program": "The DFT code and BoltzTraP2 26.3.1", "known_error": "We have no test on magnets or on bands as narrow as its electrons', whose masses depend strongly on the functional, and whose real carriers often hop as small polarons."}, "notes": ["A carrier's mass is the harmonic mean over directions.", "The distance to the next band is the least at one k-point, among the states within 0.1 eV of the edge.", "The moments are held in their order, which a real crystal may have lost at 300 K. Another order, even of nearly the same energy, can halve or double a heavy mass.", "In reality an actinide's 5f bands are much changed by spin–orbit coupling and by correlation, which are left out, so the figures for any edge that is made of them are only a rough guide.", "The remaining notes are on the crystal's structure and ground state.", "A partly filled 5f shell has several states in r²SCAN, and a calculation can end in one that is up to 0.1 eV per atom above the lowest, with another gap and another ranking of the magnetic orders.", "r²SCAN puts the filled 5f levels of plutonium too high and the empty ones too low, so the real gap may be much wider than r²SCAN's.", "r²SCAN+rVV10 can choose the wrong magnetic order, or give one to a crystal that really has none."], "caution": "The crystal's structure or ground state is in some doubt; see the notes after the results.", "structure": {"cell": {"a": 7.157, "b": 4.154, "c": 7.835, "beta": 107.44}, "sites": [["Tl", "1a", 0, 0, 0], ["Tl", "1e", 0.5, 0.5, 0], ["Pu", "1f", 0, 0.5, 0.5], ["Ge", "1g", 0.5, 0, 0.5], ["Se", "2m", 0.2365, 0, 0.7039], ["Se", "2n", 0.2634, 0.5, 0.2993]], "relaxed_in": "r²SCAN+rVV10", "starting_structure": "a calculated one from the Alexandria database"}, "values": {"electron_mass_mₑ": 7.3, "electron_masses_by_direction_mₑ": {"at 13° from a": 3.9, "along b": 12, "at 13° from the normal to the ab plane": 15}, "electron_density_of_states_mass_mₑ": 9.1, "effective_density_of_conduction_states_at_300_K_per_cm3": 6.9e+20, "distance_to_the_next_conduction_band_of_its_spin_eV": 0.01, "hole_mass_mₑ": 0.58, "hole_masses_by_direction_mₑ": {"along b": 0.41, "along [101]": 0.41, "at 5° from [10−1]": 4.2}, "hole_density_of_states_mass_mₑ": 0.95, "effective_density_of_valence_states_at_300_K_per_cm3": 2.3e+19, "distance_to_the_next_valence_band_of_its_spin_eV": 0.37}, "ground_state": {"method": "r²SCAN+rVV10", "program": "dft", "energy_above_hull_meV_per_atom": 72, "magnetic_order": "antiferromagnetic"}, "notes_on_the_results": {"notes": ["The magnetic cell is twice as large as the crystal's primitive cell. That folds the bands, so the next band can be the same one, brought from another wavevector.", "The remaining notes are on the crystal's structure and ground state.", "The ground state's moments on plutonium are the spins alone, without the orbital moments that spin–orbit coupling brings. The real moments on plutonium, and their order, may be quite different, or they may vanish."]}, "run_times": {"this_property": ["r²SCAN+rVV10 single point with band energies, 7 runs (16 atoms, 96 k-points, spin-polarised): from 71 s (bands at 1 k-point) to 5.0 min (bands at 320 k-points) on 16 vCPUs (Intel Xeon), summing to 23 min.", "BoltzTraP2, band interpolation and Boltzmann transport (16 atoms, 12 bands, 632 irreducible k-points): 23 s on 4 vCPUs (Intel Xeon).", "Together these used 6.0 vCPU-hours."]}}